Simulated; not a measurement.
{"material": "V₂AlC on Ge(001)", "family": "metallic compounds on silicon and germanium", "design": {"semiconductor": "Ge", "face": "(001)", "contact": "V2AlC"}, "name": "V₂AlC on Ge(001)", "semiconductor": "Ge", "semiconductor_face": "(001)", "contact": "V2AlC", "contact_structure": "MAX phase", "contact_space_group": "P6_3/mmc", "spin": "none, so any magnetic order is left out", "terminating_element": null, "segregated_element": null, "method": "Periodic cells of alternating semiconductor and contact, each with two interfaces and its own orientation of the contact, which takes the strain. The learned potential PET-MAD chose each cell's endings and arrangement. Our DFT code then relaxed all but the semiconductor's middle in r²SCAN (PAW, 480 eV). A barrier joins r²SCAN's Fermi level to the bulk's HSE06 band edges through the electrostatic potential in that middle, with spin–orbit coupling in the valence edge. It and the interface energy are means of the cell's two interfaces. The interface energy is against the bulk semiconductor and the strained contact, whose strain energy is the learned potential's, at the chemical potentials given, which are in the middle of any range that is left free, and against the pure element for any added atoms. That with no reservoir has each cell at the potentials that favour it least, of those that the two crystals allow. A relaxation has settled once its forces are under 0.12 eV/Å and the next step promises under 0.03 eV, or once they are under 0.35 eV/Å and two steps have gained under 0.03 eV.", "check_against_measurements": {"summary": "This method failed its comparison with measurements on such contacts. Against published barriers of 12 compound contacts on Si and Ge, half of them sputtered nitrides and most with one reading, it was 0.30 eV off (root mean square). The difference between two contacts was 0.36 eV off, which is worse than the 0.26 eV of predicting none, and had the right sign in only 7 of 18 pairs that differ by 0.2 eV or more. Three of the nitrides, including the worst miss, had an amorphous layer at the interface, which the calculation lacks, but it fails without them too. SiGe and interface energies are unchecked. So these values are this method's, and aren't known to be a real contact's.", "properties": {}}, "known_limit": "In the comparison with measurements, six of the seven contacts on Ge whose electron barriers were calculated under 0.35 eV measure 0.49 to 0.60 eV. So a low calculated electron barrier on Ge, or a high one for holes, is probably not a real contact's.", "notes": ["with one cell, the barrier is that of the arrangement found, and another search could give a different one", "every interface is clean and at 0 K; the search lets the outer 3 to 4 Å of each crystal mix, which for a reactive metal can take up most or all of the contact, as that may be only 11 Å thick", "the search is short and can miss the lowest arrangement, and the barriers have no image lowering or band bending", "the k-mesh is shifted to leave out the zone's centre, so states at a band's very edge aren't sampled; a negative barrier means that the Fermi level lies in the band, and its size is rough", "VASP supplied the band edges' small steps from the k-mesh to the true extrema, and the spin–orbit shift"], "electron_barrier_eV": 0.55, "hole_barrier_eV": 0.1, "hse06_band_gap_eV": 0.65, "interface_energy_J_per_m2": 0.85, "interface_energy_with_no_reservoir_J_per_m2": 1.85, "values_are": "means over the cells", "cells_without_a_result": 0, "barrier_standard_error_eV": 0.14, "barrier_standard_error_is": "from the 0.14 eV by which such a contact's cells usually scatter", "chemical_potentials_against_the_elements_eV": {"Ge": 0.0, "V": -0.41, "Al": -0.82, "C": -0.82}, "cells": [{"contact_face": "(0001)", "contact_strains_percent": [-0.6, -1.6], "area_angstrom2": 112.7, "formula": "C64Al48Ge103V129", "electron_barrier_eV": 0.55, "hole_barrier_eV": 0.1, "interface_energy_J_per_m2": 0.85, "depth_of_the_deepest_atom_whose_bonding_differs_from_the_bulks_angstrom": 4.4, "k_mesh": [6, 2, 1], "largest_force_eV_per_angstrom": 0.079, "relaxation_settled": true, "thickest_mixed_layer_angstrom": 0.0, "contact_atoms": 241, "contact_atoms_over_3.6_angstrom_from_the_semiconductors": 181, "structure_from_the_learned_potential": {"lattice_angstrom": [[4.013, 4.013, 0.0], [-16.053, 12.04, 0.0], [-2.219, 2.227, 44.664]], "species": ["V", "V", "V", "V", "V", "V", "V", "V", "V", "V", "V", "V", "V", "V", "V", "V", "C", "C", "C", "C", "C", "C", "C", "C", "C", "C", "C", "C", "C", "C", "C", "C", "V", "V", "V", "V", "V", "V", "V", "V", "V", "V", "V", "V", "V", "V", "V", "V", "Ge", "Ge", "Ge", "Ge", "Ge", "Ge", "Ge", "Ge", "Ge", "Ge", "V", "Ge", "Ge", "Ge", "Ge", "Ge", "Ge", "Ge", "Ge", "Ge", "Ge", "Ge", "Ge", "Ge", "Ge", "Ge", "Ge", "Ge", "Ge", "Ge", "Ge", "Ge", "Ge", "Ge", "Ge", "Ge", "Ge", "Ge", "Ge", "Ge", "Ge", "Ge", "Ge", "Ge", "Ge", "Ge", "Ge", "Ge", "Ge", "Ge", "Ge", "Ge", "Ge", "Ge", "Ge", "Ge", "Ge", "Ge", "Ge", "Ge", "Ge", "Ge", "Ge", "Ge", "Ge", "Ge", "Ge", "Ge", "Ge", "Ge", "Ge", "Ge", "Ge", "Ge", "Ge", "Ge", "Ge", "Ge", "Ge", "Ge", "Ge", "Ge", "Ge", "Ge", "Ge", "Ge", "Ge", "Ge", "Ge", "Ge", "Ge", "Ge", "Ge", "Ge", "Ge", "Ge", "Ge", "Ge", "Ge", "Ge", "Ge", "Ge", "Ge", "Ge", "V", "V", "V", "V", "V", "V", "V", "V", "V", "V", "V", "V", "V", "V", "V", "V", "C", "C", "C", "C", "C", "C", "C", "C", "C", "C", "C", "C", "C", "C", "C", "C", "V", "V", "V", "V", "V", "V", "V", "V", "V", "V", "V", "V", "V", "V", "V", "V", "Al", "Al", "Al", "Al", "Al", "Al", "Al", "Al", "Al", "Al", "Al", "Al", "Al", "Al", "Al", "Al", "V", "V", "V", "V", "V", "V", "V", "V", "V", "V", "V", "V", "V", "V", "V", "V", "C", "C", "C", "C", "C", "C", "C", "C", "C", "C", "C", "C", "C", "C", "C", "C", "V", "V", "V", "V", "V", "V", "V", "V", "V", "V", "V", "V", "V", "V", "V", "V", "Al", "Al", "Al", "Al", "Al", "Al", "Al", "Al", "Al", "Al", "Al", "Al", "Al", "Al", "Al", "Al", "V", "V", "V", "V", "V", "V", "V", "V", "V", "V", "V", "V", "V", "V", "V", "V", "C", "C", "C", "C", "C", "C", "C", "C", "C", "C", "C", "C", "C", "C", "C", "C", "V", "V", "V", "V", "V", "V", "V", "V", "V", "V", "V", "V", "V", "V", "V", "V", "Al", "Al", "Al", "Al", "Al", "Al", "Al", "Al", "Al", "Al", "Al", "Al", "Al", "Al", "Al", "Al"], "cartesian_positions_angstrom": [[-14.34, 14.342, -13.569], [-12.326, 16.35, -13.565], [-11.57, 13.6, -13.567], [0.974, 5.05, -13.616], [-1.031, 3.049, -13.625], [-9.572, 15.589, -13.564], [0.194, 7.839, -13.637], [-1.807, 5.835, -13.651], [-2.571, 8.606, -13.604], [-4.577, 6.603, -13.605], [-8.801, 12.85, -13.532], [-10.817, 10.819, -13.536], [-6.052, 12.109, -13.54], [-8.076, 10.104, -13.537], [-3.314, 11.352, -13.562], [-5.305, 9.359, -13.56], [-12.752, 14.774, -12.434], [-10.746, 16.772, -12.407], [2.549, 5.484, -12.459], [-9.988, 14.015, -12.41], [-0.217, 6.239, -12.526], [0.544, 3.479, -12.456], [-0.967, 9.01, -12.496], [-2.215, 4.235, -12.538], [-8.485, 8.51, -12.402], [-11.999, 12.002, -12.437], [-2.969, 7.005, -12.491], [-9.227, 11.258, -12.381], [-3.726, 9.766, -12.413], [-6.464, 10.521, -12.414], [-5.721, 7.754, -12.426], [-7.223, 13.264, -12.355], [-13.937, 15.943, -11.271], [-13.169, 13.185, -11.341], [-9.66, 9.654, -11.222], [1.36, 6.683, -11.406], [-2.123, 10.154, -11.32], [-0.645, 4.663, -11.382], [-11.16, 15.195, -11.291], [-4.104, 8.148, -11.303], [-11.95, 17.981, -11.295], [-10.405, 12.399, -11.32], [-8.419, 14.466, -11.232], [-3.363, 5.398, -11.391], [-6.865, 8.915, -11.33], [-1.364, 7.409, -11.356], [-4.884, 10.949, -11.245], [-7.614, 11.683, -11.27], [0.828, 5.211, -9.327], [-10.791, 10.933, -9.214], [-4.492, 6.387, -9.317], [-9.607, 15.721, -9.207], [-7.149, 7.469, -9.289], [-14.221, 14.297, -9.224], [-1.224, 3.106, -9.19], [-1.746, 5.798, -9.248], [-2.357, 8.491, -9.189], [-6.019, 12.239, -8.964], [0.202, 7.867, -9.272], [-9.054, 12.862, -9.312], [-5.517, 9.484, -9.239], [-16.267, 12.307, -9.276], [0.766, 4.028, -7.042], [-4.117, 8.099, -7.408], [-7.928, 12.126, -7.272], [-12.118, 11.895, -7.26], [-8.204, 7.938, -7.148], [-3.97, 4.039, -6.873], [3.294, 4.051, -6.916], [-12.023, 10.013, -5.691], [-4.041, 9.985, -5.699], [-8.025, 10.066, -5.829], [0.015, 5.995, -5.624], [-4.006, 6.13, -5.655], [-12.059, 13.973, -5.777], [0.005, 2.041, -5.683], [-6.02, 10.033, -4.257], [-2.007, 6.02, -4.257], [-6.02, 6.02, -4.257], [-14.047, 14.047, -4.257], [-2.007, 2.007, -4.257], [-10.033, 10.033, -4.257], [-10.033, 14.047, -4.257], [-10.033, 8.027, -2.838], [-2.007, 8.027, -2.838], [-6.02, 8.027, -2.838], [2.007, 4.013, -2.838], [-2.007, 4.013, -2.838], [-10.033, 12.04, -2.838], [-14.047, 12.04, -2.838], [-4.013, 8.027, -1.419], [0.0, 4.013, -1.419], [-4.013, 4.013, -1.419], [-12.04, 12.04, -1.419], [-12.04, 16.053, -1.419], [-8.027, 8.027, -1.419], [-8.027, 12.04, -1.419], [-4.013, 10.033, 0.0], [0.0, 6.02, 0.0], [-4.013, 6.02, 0.0], [-12.04, 14.047, 0.0], [0.0, 2.007, 0.0], [-8.027, 10.033, 0.0], [-12.04, 10.033, 0.0], [-2.007, 6.02, 1.419], [-14.047, 14.047, 1.419], [-2.007, 2.007, 1.419], [-10.033, 10.033, 1.419], [-10.033, 14.047, 1.419], [-6.02, 6.02, 1.419], [-6.02, 10.033, 1.419], [-2.007, 8.027, 2.838], [2.007, 4.013, 2.838], [-2.007, 4.013, 2.838], [-10.033, 12.04, 2.838], [-14.047, 12.04, 2.838], [-6.02, 8.027, 2.838], [-10.033, 8.027, 2.838], [0.0, 4.013, 4.257], [-12.04, 12.04, 4.257], [-12.04, 16.053, 4.257], [-8.027, 8.027, 4.257], [-8.027, 12.04, 4.257], [-4.013, 4.013, 4.257], [-4.013, 8.027, 4.257], [0.106, 6.046, 5.709], [-12.022, 14.057, 5.637], [-0.004, 1.957, 5.749], [-8.073, 10.065, 5.639], [-12.128, 10.05, 5.765], [-4.024, 6.006, 5.662], [-4.114, 9.988, 5.696], [-0.845, 3.507, 9.057], [-6.046, 5.265, 6.866], [-10.063, 10.371, 7.048], [-1.977, 6.707, 6.886], [2.103, 2.117, 7.116], [-1.942, 2.013, 7.349], [-10.182, 14.149, 7.272], [-6.178, 10.209, 7.248], [-10.381, 12.188, 8.843], [1.89, 3.955, 8.842], [-15.286, 11.48, 9.071], [-7.597, 11.644, 9.109], [-6.666, 8.629, 9.127], [-13.083, 12.909, 9.103], [-3.93, 7.871, 9.126], [-8.592, 6.783, 9.175], [-5.82, 5.845, 9.232], [-9.683, 9.349, 9.197], [-3.782, 3.757, 9.107], [-1.723, 5.947, 9.179], [-9.13, 11.146, 11.114], [-11.839, 11.906, 11.094], [-9.862, 13.906, 11.109], [-1.332, 1.432, 11.124], [-12.648, 14.707, 11.062], [0.655, 3.407, 11.152], [-4.835, 4.879, 11.305], [-6.336, 10.369, 11.191], [-14.604, 12.661, 11.145], [-8.335, 8.383, 11.203], [-11.117, 9.11, 11.21], [-3.577, 9.613, 11.222], [-0.123, 6.222, 11.228], [-5.577, 7.614, 11.234], [-2.122, 4.17, 11.206], [-2.836, 6.888, 11.289], [-11.452, 13.512, 12.185], [1.101, 4.995, 12.251], [-13.46, 11.495, 12.228], [-8.718, 12.741, 12.272], [-10.709, 10.736, 12.278], [-0.176, 0.231, 12.228], [1.84, 2.234, 12.242], [-0.916, 2.982, 12.314], [-7.951, 9.988, 12.297], [-9.954, 7.97, 12.31], [-7.187, 7.213, 12.348], [-5.181, 9.223, 12.347], [-3.675, 3.718, 12.427], [-2.415, 8.472, 12.398], [-4.421, 6.468, 12.406], [-1.662, 5.733, 12.41], [-12.316, 10.34, 13.396], [-10.302, 12.338, 13.394], [-13.029, 13.098, 13.369], [-11.051, 15.089, 13.371], [0.267, 1.793, 13.406], [-7.553, 11.574, 13.433], [2.274, 3.808, 13.395], [-9.54, 9.581, 13.435], [-2.48, 2.526, 13.457], [-8.79, 6.814, 13.467], [-6.782, 8.82, 13.468], [-0.464, 4.551, 13.45], [-6.032, 6.064, 13.517], [-4.023, 8.073, 13.513], [-1.25, 7.311, 13.544], [-3.245, 5.302, 13.534], [-14.627, 12.661, 15.586], [-12.626, 14.672, 15.588], [0.682, 3.379, 15.613], [-2.072, 4.126, 15.648], [-1.325, 1.368, 15.616], [-0.068, 6.133, 15.652], [-2.848, 6.9, 15.676], [-5.617, 7.657, 15.66], [-8.377, 8.408, 15.633], [-4.853, 4.894, 15.675], [-3.61, 9.664, 15.661], [-6.372, 10.414, 15.633], [-9.133, 11.167, 15.61], [-11.884, 11.919, 15.592], [-11.138, 9.16, 15.607], [-9.881, 13.923, 15.591], [0.259, 1.784, 17.799], [2.264, 3.791, 17.799], [-0.491, 4.54, 17.815], [-3.254, 5.295, 17.826], [-2.498, 2.534, 17.815], [-1.248, 7.302, 17.825], [-4.017, 8.061, 17.828], [-6.782, 8.817, 17.817], [-9.542, 9.569, 17.802], [-6.024, 6.055, 17.828], [-8.788, 6.81, 17.818], [-7.534, 11.576, 17.802], [-10.291, 12.328, 17.792], [-13.044, 13.076, 17.789], [-12.298, 10.32, 17.791], [-11.037, 15.083, 17.789], [1.845, 2.202, 18.936], [-0.162, 0.196, 18.936], [1.096, 4.958, 18.949], [-1.665, 5.712, 18.958], [-0.91, 2.951, 18.949], [-3.672, 3.705, 18.958], [-2.424, 8.476, 18.961], [-5.19, 9.233, 18.956], [-7.952, 9.988, 18.944], [-4.431, 6.469, 18.961], [-7.197, 7.226, 18.956], [-9.959, 7.981, 18.945], [-8.702, 12.745, 18.933], [-11.456, 13.494, 18.93], [-10.709, 10.739, 18.933], [-13.462, 11.488, 18.93], [-14.624, 12.653, 20.077], [-12.618, 14.659, 20.077], [0.682, 3.367, 20.085], [-2.078, 4.12, 20.094], [-1.324, 1.36, 20.085], [-0.072, 6.127, 20.094], [-2.837, 6.884, 20.098], [-5.604, 7.643, 20.097], [-8.368, 8.4, 20.089], [-4.844, 4.878, 20.098], [-3.598, 9.65, 20.097], [-6.362, 10.406, 20.089], [-9.12, 11.158, 20.079], [-11.873, 11.907, 20.074], [-11.127, 9.152, 20.079], [-9.867, 13.913, 20.074], [0.261, 1.778, 22.264], [2.268, 3.785, 22.264], [-0.489, 4.535, 22.266], [-3.251, 5.29, 22.267], [-2.496, 2.529, 22.266], [-1.245, 7.297, 22.267], [-4.009, 8.054, 22.267], [-6.774, 8.812, 22.265], [-9.534, 9.566, 22.262], [-6.016, 6.048, 22.267], [-8.78, 6.805, 22.265], [-7.528, 11.573, 22.262], [-10.284, 12.324, 22.261], [-13.038, 13.071, 22.262], [-12.291, 10.317, 22.261], [-11.031, 15.078, 22.262], [-14.629, 12.652, 24.451], [-12.622, 14.658, 24.451], [0.676, 3.367, 24.448], [-2.084, 4.119, 24.443], [-1.331, 1.36, 24.448], [-0.078, 6.126, 24.443], [-2.841, 6.882, 24.441], [-5.605, 7.64, 24.441], [-8.368, 8.397, 24.442], [-4.847, 4.876, 24.441], [-3.598, 9.647, 24.441], [-6.361, 10.404, 24.443], [-9.12, 11.156, 24.446], [-11.875, 11.905, 24.45], [-11.126, 9.15, 24.446], [-9.868, 13.912, 24.45], [1.842, 2.202, 25.59], [-0.165, 0.195, 25.591], [1.091, 4.958, 25.585], [-1.67, 5.712, 25.578], [-0.916, 2.952, 25.585], [-3.676, 3.705, 25.578], [-2.426, 8.475, 25.577], [-5.189, 9.233, 25.578], [-7.951, 9.988, 25.582], [-4.432, 6.468, 25.577], [-7.196, 7.226, 25.578], [-9.957, 7.982, 25.582], [-8.701, 12.746, 25.587], [-11.456, 13.494, 25.591], [-10.708, 10.739, 25.588], [-13.463, 11.487, 25.591], [0.254, 1.784, 26.732], [2.261, 3.789, 26.732], [-0.498, 4.541, 26.722], [-3.259, 5.294, 26.716], [-2.505, 2.534, 26.721], [-1.252, 7.301, 26.716], [-4.016, 8.06, 26.713], [-6.78, 8.818, 26.716], [-9.539, 9.573, 26.725], [-6.023, 6.053, 26.713], [-8.787, 6.812, 26.716], [-7.533, 11.579, 26.725], [-10.287, 12.328, 26.732], [-13.042, 13.075, 26.735], [-12.295, 10.321, 26.732], [-11.036, 15.081, 26.736], [-14.632, 12.653, 28.925], [-12.621, 14.658, 28.929], [0.668, 3.37, 28.912], [-2.088, 4.117, 28.893], [-1.339, 1.365, 28.91], [-0.081, 6.124, 28.898], [-2.845, 6.884, 28.877], [-5.621, 7.652, 28.874], [-8.38, 8.408, 28.894], [-4.855, 4.877, 28.878], [-3.614, 9.66, 28.872], [-6.372, 10.416, 28.892], [-9.124, 11.163, 28.919], [-11.877, 11.908, 28.923], [-11.13, 9.157, 28.916], [-9.869, 13.917, 28.927]]}, "structure_relaxed_in_r2scan": {"lattice_angstrom": [[4.013, 4.013, 0.0], [-16.053, 12.04, 0.0], [-2.253, 2.257, 44.576]], "species": ["V", "V", "V", "V", "V", "V", "V", "V", "V", "V", "V", "V", "V", "V", "V", "V", "C", "C", "C", "C", "C", "C", "C", "C", "C", "C", "C", "C", "C", "C", "C", "C", "V", "V", "V", "V", "V", "V", "V", "V", "V", "V", "V", "V", "V", "V", "V", "V", "Ge", "Ge", "Ge", "Ge", "Ge", "Ge", "Ge", "Ge", "Ge", "Ge", "V", "Ge", "Ge", "Ge", "Ge", "Ge", "Ge", "Ge", "Ge", "Ge", "Ge", "Ge", "Ge", "Ge", "Ge", "Ge", "Ge", "Ge", "Ge", "Ge", "Ge", "Ge", "Ge", "Ge", "Ge", "Ge", "Ge", "Ge", "Ge", "Ge", "Ge", "Ge", "Ge", "Ge", "Ge", "Ge", "Ge", "Ge", "Ge", "Ge", "Ge", "Ge", "Ge", "Ge", "Ge", "Ge", "Ge", "Ge", "Ge", "Ge", "Ge", "Ge", "Ge", "Ge", "Ge", "Ge", "Ge", "Ge", "Ge", "Ge", "Ge", "Ge", "Ge", "Ge", "Ge", "Ge", "Ge", "Ge", "Ge", "Ge", "Ge", "Ge", "Ge", "Ge", "Ge", "Ge", "Ge", "Ge", "Ge", "Ge", "Ge", "Ge", "Ge", "Ge", "Ge", "Ge", "Ge", "Ge", "Ge", "Ge", "Ge", "Ge", "Ge", "Ge", "V", "V", "V", "V", "V", "V", "V", "V", "V", "V", "V", "V", "V", "V", "V", "V", "C", "C", "C", "C", "C", "C", "C", "C", "C", "C", "C", "C", "C", "C", "C", "C", "V", "V", "V", "V", "V", "V", "V", "V", "V", "V", "V", "V", "V", "V", "V", "V", "Al", "Al", "Al", "Al", "Al", "Al", "Al", "Al", "Al", "Al", "Al", "Al", "Al", "Al", "Al", "Al", "V", "V", "V", "V", "V", "V", "V", "V", "V", "V", "V", "V", "V", "V", "V", "V", "C", "C", "C", "C", "C", "C", "C", "C", "C", "C", "C", "C", "C", "C", "C", "C", "V", "V", "V", "V", "V", "V", "V", "V", "V", "V", "V", "V", "V", "V", "V", "V", "Al", "Al", "Al", "Al", "Al", "Al", "Al", "Al", "Al", "Al", "Al", "Al", "Al", "Al", "Al", "Al", "V", "V", "V", "V", "V", "V", "V", "V", "V", "V", "V", "V", "V", "V", "V", "V", "C", "C", "C", "C", "C", "C", "C", "C", "C", "C", "C", "C", "C", "C", "C", "C", "V", "V", "V", "V", "V", "V", "V", "V", "V", "V", "V", "V", "V", "V", "V", "V", "Al", "Al", "Al", "Al", "Al", "Al", "Al", "Al", "Al", "Al", "Al", "Al", "Al", "Al", "Al", "Al"], "cartesian_positions_angstrom": [[-14.322, 14.324, -13.54], [-12.315, 16.338, -13.537], [-11.561, 13.58, -13.542], [0.979, 5.046, -13.585], [-1.024, 3.032, -13.589], [-9.556, 15.578, -13.528], [0.201, 7.839, -13.611], [-1.802, 5.833, -13.622], [-2.553, 8.602, -13.579], [-4.558, 6.596, -13.583], [-8.784, 12.837, -13.5], [-10.81, 10.8, -13.497], [-6.032, 12.104, -13.494], [-8.057, 10.094, -13.505], [-3.284, 11.348, -13.522], [-5.29, 9.354, -13.519], [-12.732, 14.752, -12.42], [-10.726, 16.75, -12.386], [2.562, 5.463, -12.441], [-9.973, 13.994, -12.396], [-0.202, 6.223, -12.508], [0.564, 3.456, -12.451], [-0.95, 9.008, -12.47], [-2.2, 4.221, -12.52], [-8.459, 8.505, -12.371], [-11.985, 11.976, -12.414], [-2.943, 6.988, -12.474], [-9.218, 11.243, -12.364], [-3.694, 9.76, -12.391], [-6.433, 10.508, -12.389], [-5.696, 7.746, -12.399], [-7.2, 13.248, -12.31], [-13.908, 15.919, -11.26], [-13.13, 13.158, -11.321], [-9.608, 9.648, -11.193], [1.373, 6.658, -11.391], [-2.078, 10.135, -11.299], [-0.625, 4.623, -11.387], [-11.149, 15.15, -11.291], [-4.059, 8.132, -11.298], [-11.929, 17.951, -11.278], [-10.406, 12.387, -11.298], [-8.416, 14.428, -11.195], [-3.344, 5.37, -11.36], [-6.848, 8.918, -11.295], [-1.325, 7.388, -11.348], [-4.844, 10.935, -11.2], [-7.606, 11.639, -11.261], [0.816, 5.207, -9.3], [-10.823, 10.958, -9.179], [-4.484, 6.452, -9.261], [-9.604, 15.726, -9.205], [-7.199, 7.483, -9.264], [-14.222, 14.267, -9.234], [-1.126, 3.114, -9.227], [-1.735, 5.777, -9.306], [-2.283, 8.496, -9.147], [-6.014, 12.271, -8.959], [0.309, 7.888, -9.283], [-9.017, 12.782, -9.273], [-5.386, 9.431, -9.234], [-16.264, 12.187, -9.248], [0.75, 4.029, -7.019], [-4.012, 8.113, -7.316], [-7.886, 12.11, -7.201], [-12.123, 11.864, -7.18], [-8.248, 7.974, -7.125], [-3.904, 4.044, -6.914], [3.295, 4.048, -6.868], [-12.049, 9.983, -5.645], [-4.032, 10.018, -5.679], [-8.02, 10.038, -5.777], [-0.002, 5.992, -5.638], [-4.0, 6.115, -5.659], [-12.051, 13.987, -5.764], [0.012, 2.045, -5.68], [-6.02, 10.033, -4.257], [-2.007, 6.02, -4.257], [-6.02, 6.02, -4.257], [-14.047, 14.047, -4.257], [-2.007, 2.007, -4.257], [-10.033, 10.033, -4.257], [-10.033, 14.047, -4.257], [-10.033, 8.027, -2.838], [-2.007, 8.027, -2.838], [-6.02, 8.027, -2.838], [2.007, 4.013, -2.838], [-2.007, 4.013, -2.838], [-10.033, 12.04, -2.838], [-14.047, 12.04, -2.838], [-4.013, 8.027, -1.419], [0.0, 4.013, -1.419], [-4.013, 4.013, -1.419], [-12.04, 12.04, -1.419], [-12.04, 16.053, -1.419], [-8.027, 8.027, -1.419], [-8.027, 12.04, -1.419], [-4.013, 10.033, 0.0], [0.0, 6.02, 0.0], [-4.013, 6.02, 0.0], [-12.04, 14.047, 0.0], [0.0, 2.007, 0.0], [-8.027, 10.033, 0.0], [-12.04, 10.033, 0.0], [-2.007, 6.02, 1.419], [-14.047, 14.047, 1.419], [-2.007, 2.007, 1.419], [-10.033, 10.033, 1.419], [-10.033, 14.047, 1.419], [-6.02, 6.02, 1.419], [-6.02, 10.033, 1.419], [-2.007, 8.027, 2.838], [2.007, 4.013, 2.838], [-2.007, 4.013, 2.838], [-10.033, 12.04, 2.838], [-14.047, 12.04, 2.838], [-6.02, 8.027, 2.838], [-10.033, 8.027, 2.838], [0.0, 4.013, 4.257], [-12.04, 12.04, 4.257], [-12.04, 16.053, 4.257], [-8.027, 8.027, 4.257], [-8.027, 12.04, 4.257], [-4.013, 4.013, 4.257], [-4.013, 8.027, 4.257], [0.103, 6.044, 5.691], [-12.051, 14.064, 5.632], [0.0, 1.958, 5.749], [-8.053, 10.08, 5.684], [-12.111, 10.045, 5.759], [-3.992, 6.015, 5.679], [-4.049, 9.978, 5.677], [-0.825, 3.42, 9.062], [-6.017, 5.26, 6.878], [-10.062, 10.444, 7.044], [-1.94, 6.694, 6.872], [2.079, 2.201, 7.114], [-1.957, 2.005, 7.3], [-10.18, 14.086, 7.205], [-6.05, 10.074, 7.166], [-10.442, 12.252, 8.924], [1.826, 4.035, 8.886], [-15.128, 11.337, 9.116], [-7.673, 11.67, 9.106], [-6.711, 8.687, 9.158], [-13.132, 13.034, 9.102], [-3.939, 7.85, 9.12], [-8.748, 6.826, 9.169], [-5.822, 5.834, 9.229], [-9.813, 9.474, 9.211], [-3.766, 3.742, 9.134], [-1.746, 5.88, 9.176], [-9.176, 11.153, 11.133], [-11.882, 11.89, 11.119], [-9.855, 13.908, 11.168], [-1.355, 1.468, 11.13], [-12.654, 14.719, 11.045], [0.635, 3.418, 11.153], [-4.847, 4.88, 11.302], [-6.384, 10.376, 11.206], [-14.618, 12.678, 11.152], [-8.384, 8.383, 11.195], [-11.182, 9.124, 11.238], [-3.612, 9.62, 11.2], [-0.137, 6.221, 11.224], [-5.608, 7.602, 11.223], [-2.14, 4.189, 11.209], [-2.852, 6.89, 11.278], [-11.486, 13.515, 12.201], [1.071, 5.01, 12.251], [-13.491, 11.513, 12.264], [-8.754, 12.738, 12.323], [-10.756, 10.748, 12.3], [-0.201, 0.251, 12.218], [1.815, 2.252, 12.241], [-0.939, 3.006, 12.313], [-7.997, 9.988, 12.304], [-9.998, 7.977, 12.323], [-7.229, 7.22, 12.334], [-5.218, 9.222, 12.334], [-3.693, 3.728, 12.409], [-2.443, 8.485, 12.376], [-4.453, 6.479, 12.391], [-1.682, 5.743, 12.398], [-12.351, 10.355, 13.42], [-10.347, 12.348, 13.408], [-13.062, 13.118, 13.372], [-11.096, 15.112, 13.372], [0.234, 1.812, 13.392], [-7.597, 11.578, 13.441], [2.244, 3.831, 13.374], [-9.589, 9.584, 13.439], [-2.512, 2.555, 13.452], [-8.832, 6.823, 13.448], [-6.827, 8.832, 13.446], [-0.497, 4.571, 13.439], [-6.068, 6.071, 13.492], [-4.057, 8.089, 13.482], [-1.278, 7.326, 13.522], [-3.284, 5.328, 13.518], [-14.662, 12.68, 15.581], [-12.66, 14.696, 15.585], [0.656, 3.395, 15.602], [-2.102, 4.147, 15.639], [-1.352, 1.388, 15.606], [-0.096, 6.155, 15.641], [-2.879, 6.919, 15.662], [-5.649, 7.675, 15.647], [-8.413, 8.423, 15.626], [-4.882, 4.914, 15.664], [-3.643, 9.681, 15.649], [-6.408, 10.428, 15.628], [-9.173, 11.183, 15.612], [-11.923, 11.937, 15.598], [-11.177, 9.173, 15.612], [-9.919, 13.942, 15.594], [0.226, 1.808, 17.789], [2.232, 3.814, 17.789], [-0.522, 4.563, 17.806], [-3.284, 5.316, 17.818], [-2.528, 2.557, 17.806], [-1.278, 7.322, 17.816], [-4.046, 8.078, 17.818], [-6.812, 8.832, 17.809], [-9.572, 9.586, 17.796], [-6.052, 6.073, 17.818], [-8.818, 6.827, 17.809], [-7.567, 11.594, 17.796], [-10.323, 12.347, 17.786], [-13.076, 13.1, 17.782], [-12.33, 10.341, 17.784], [-11.069, 15.107, 17.783], [1.821, 2.22, 18.921], [-0.186, 0.214, 18.92], [1.074, 4.975, 18.931], [-1.687, 5.727, 18.942], [-0.933, 2.968, 18.932], [-3.694, 3.72, 18.941], [-2.447, 8.489, 18.943], [-5.214, 9.246, 18.94], [-7.977, 10.001, 18.929], [-4.453, 6.482, 18.945], [-7.221, 7.239, 18.94], [-9.984, 7.994, 18.93], [-8.728, 12.76, 18.92], [-11.481, 13.512, 18.916], [-10.734, 10.754, 18.92], [-13.487, 11.505, 18.916], [-14.644, 12.666, 20.053], [-12.638, 14.673, 20.052], [0.662, 3.381, 20.06], [-2.096, 4.131, 20.067], [-1.344, 1.373, 20.06], [-0.089, 6.138, 20.066], [-2.854, 6.894, 20.07], [-5.622, 7.651, 20.068], [-8.388, 8.408, 20.062], [-4.862, 4.886, 20.07], [-3.616, 9.657, 20.068], [-6.381, 10.415, 20.063], [-9.139, 11.168, 20.056], [-11.892, 11.918, 20.051], [-11.146, 9.161, 20.056], [-9.887, 13.924, 20.051], [0.247, 1.786, 22.238], [2.253, 3.792, 22.239], [-0.504, 4.542, 22.24], [-3.266, 5.296, 22.241], [-2.51, 2.535, 22.24], [-1.259, 7.302, 22.241], [-4.023, 8.06, 22.241], [-6.788, 8.817, 22.239], [-9.549, 9.572, 22.238], [-6.031, 6.054, 22.241], [-8.794, 6.81, 22.239], [-7.542, 11.579, 22.238], [-10.299, 12.331, 22.236], [-13.052, 13.078, 22.237], [-12.306, 10.324, 22.237], [-11.046, 15.084, 22.237], [-14.641, 12.661, 24.422], [-12.634, 14.666, 24.421], [0.663, 3.375, 24.418], [-2.096, 4.127, 24.414], [-1.343, 1.369, 24.418], [-0.09, 6.134, 24.414], [-2.853, 6.892, 24.413], [-5.616, 7.65, 24.412], [-8.379, 8.407, 24.414], [-4.86, 4.885, 24.412], [-3.61, 9.656, 24.412], [-6.373, 10.414, 24.415], [-9.132, 11.168, 24.42], [-11.888, 11.915, 24.421], [-11.139, 9.162, 24.42], [-9.88, 13.921, 24.421], [1.824, 2.213, 25.554], [-0.183, 0.206, 25.552], [1.074, 4.968, 25.547], [-1.687, 5.722, 25.539], [-0.932, 2.962, 25.547], [-3.693, 3.715, 25.539], [-2.443, 8.486, 25.539], [-5.207, 9.246, 25.542], [-7.969, 10.003, 25.546], [-4.45, 6.48, 25.539], [-7.214, 7.239, 25.54], [-9.975, 7.996, 25.545], [-8.719, 12.76, 25.554], [-11.474, 13.506, 25.556], [-10.726, 10.754, 25.554], [-13.48, 11.499, 25.556], [0.229, 1.798, 26.685], [2.236, 3.806, 26.685], [-0.523, 4.556, 26.672], [-3.283, 5.309, 26.665], [-2.529, 2.549, 26.673], [-1.276, 7.316, 26.665], [-4.04, 8.075, 26.666], [-6.805, 8.835, 26.669], [-9.563, 9.589, 26.68], [-6.048, 6.069, 26.663], [-8.811, 6.83, 26.669], [-7.555, 11.596, 26.68], [-10.313, 12.346, 26.688], [-13.068, 13.091, 26.688], [-12.319, 10.338, 26.689], [-11.062, 15.098, 26.688], [-14.653, 12.668, 28.875], [-12.64, 14.672, 28.878], [0.65, 3.384, 28.858], [-2.111, 4.134, 28.842], [-1.361, 1.378, 28.86], [-0.101, 6.141, 28.843], [-2.869, 6.905, 28.825], [-5.646, 7.674, 28.821], [-8.4, 8.43, 28.849], [-4.883, 4.898, 28.824], [-3.64, 9.685, 28.819], [-6.391, 10.435, 28.844], [-9.14, 11.186, 28.869], [-11.891, 11.926, 28.877], [-11.15, 9.177, 28.872], [-9.885, 13.935, 28.881]]}}], "notes_on_the_results": {"notes": ["the search could add or remove atoms at the chemical potentials given, as if from a reservoir, and the interface energy includes what that gained; had the two crystals been their only source, with pure elements left over, the same cells would give 1.85 J/m², or less if those elements reacted in turn"]}, "run_times": ["structure search with the learned potential PET-MAD, 3 runs (247 to 344 atoms): 971 to 1,458 s each on 16 vCPUs (Intel Xeon).", "r²SCAN relaxation in our DFT code (344 atoms): 772 s on 60 vCPUs (AMD EPYC).", "r²SCAN single point in our DFT code (344 atoms): 1,912 s on 60 vCPUs (AMD EPYC)."]}